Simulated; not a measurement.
{"formula": "CaYRu2Si4", "space_group": "Pm", "property": "Mössbauer parameters", "of": {"nucleus": "99Ru"}, "method": {"name": "r²SCAN", "program": "dft", "known_error": "In our tests its isomer shifts missed 11 measured ones by 0.06 mm/s on average, of a range of 1.9."}, "notes": ["The parameters are for atoms at rest. Velocities are for the γ ray of 89.4 keV. The coupling is eQVzz, for the excited level's tabulated quadrupole moment Q of +231 mb (Stone, IAEA, INDC(NDS)-0833, 2021). A site's number counts its element's sites in the structure's order.", "The isomer shift is against Ru metal, from the density at the nucleus by a straight line that is fitted to the measured shifts of 11 sites. Four of those are complex ions, which we calculated in salts of our own choice. We haven't compared this nucleus's calculated couplings with measured ones."], "values": {"sites": {"Ru1": {"isomer_shift_mm_per_s": -0.25, "quadrupole_coupling_mm_per_s": 0.34, "Vzz_1e21_V_per_m2": 4.43, "asymmetry": 0.74, "Vzz_axis": "along b"}, "Ru2": {"isomer_shift_mm_per_s": -0.25, "quadrupole_coupling_mm_per_s": 0.41, "Vzz_1e21_V_per_m2": 5.26, "asymmetry": 0.45, "Vzz_axis": "along b"}}, "mean_isomer_shift_mm_per_s": -0.25}, "structure": {"cell": {"a": 4.467, "b": 3.953, "c": 8.248, "beta": 101.59}, "sites": [["Ca", "1a", 0, 0, 0], ["Y", "1b", 0.1553, 0.5, 0.4006], ["Ru", "1a", 0.6959, 0, 0.5816], ["Ru", "1b", 0.4572, 0.5, 0.8122], ["Si", "1a", 0.2421, 0, 0.6877], ["Si", "1a", 0.6093, 0, 0.2903], ["Si", "1b", 0.5471, 0.5, 0.1094], ["Si", "1b", 0.9112, 0.5, 0.7094]], "relaxed_in": "r²SCAN", "starting_structure": "a calculated one from the Open Quantum Materials Database"}, "ground_state": {"method": "r²SCAN", "program": "dft", "energy_above_hull_meV_per_atom": 16, "magnetic_order": "none"}, "notes_on_the_results": {"notes": ["By Löwdin's projections, Ru1's d orbitals hold 7.60 electrons, and dxy + dx²−y² − (dxz + dyz)/2 − dz² is −0.08, with z along the axis of Vzz; Ru2's d orbitals hold 7.61 electrons, and dxy + dx²−y² − (dxz + dyz)/2 − dz² is −0.06, with z along the axis of Vzz. These counts move charge from anions to cations, so they compare only between sites with like neighbours, and to about 0.03 electron. A positive imbalance makes Vzz more positive, but uneven p orbitals, which aren't counted, often outweigh it."]}, "run_times": {"this_property": ["r²SCAN single point with electric field gradients, 2 runs (8 atoms): 19 s (1,320 k-points) and 39 s (2,816 k-points) on 16 vCPUs (AMD EPYC).", "r²SCAN single point (8 atoms, 616 k-points): 14 s on 16 vCPUs (AMD EPYC).", "Together these used 19 vCPU-minutes."]}}